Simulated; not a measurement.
{"formula": "Pt2AuIn4", "space_group": "R-3m", "property": "relaxed structure and formation energy", "method": {"name": "r²SCAN", "program": "our DFT code", "known_error": "On alloys and other crystals with few anions or none in our tests, it missed measured formation enthalpies by 0.05 eV per atom and volumes by 1.5% on average. Its competing phases and elements may have used one too. Put on one zero, their energies agreed within 0.13 meV per atom in nine of ten, but about one magnetic run in fifty ended in another state."}, "notes": ["A learned potential took the relaxation's first steps, and DFT finished it. No distortion of lower symmetry was looked for, except any that an order of spins or orbitals brings, so the crystal may be unstable against one.", "The values with spin–orbit coupling rest on a further run, with no atom moved. All the others leave it out. In our tests on six compounds, our DFT code and VASP differed by 0.01 eV per atom on average in the coupling's effect on the formation energy.", "The hull is built from a list of measured and predicted phases of these elements, in the same method. Most of those were relaxed by a learned potential and then loosely by DFT, which in a few left the potential's cell as it was.", "In our tests the cohesive energies of 22 transition metals missed by 0.4 eV per atom on average, and a compound carries its elements' errors in proportion.", "The states at the Fermi level are averaged over about 0.1 eV.", "A label such as In1 counts that element's sites, in the structure's order.", "The formation energy is relative to fcc Pt, fcc Au and tetragonal In.", "Our list of phases has no other structure of this formula, so none was compared."], "structure": {"cell": {"a": 4.301, "c": 28.457}, "sites": [["Pt", "6c", 0, 0, 0.0976], ["Au", "3a", 0, 0, 0], ["In", "6c", 0, 0, 0.1974], ["In", "6c", 0, 0, 0.386]], "relaxed_in": "r²SCAN", "before_relaxation": {"source": "a calculated one from the Alexandria database", "space_group": "R-3m", "cell": {"a": 4.363, "c": 28.584}, "sites": [["Pt", "6c", 0, 0, 0.0976], ["Au", "3a", 0, 0, 0], ["In", "6c", 0, 0, 0.1979], ["In", "6c", 0, 0, 0.3862]]}}, "values": {"formation_energy_eV_per_atom": -0.499, "energy_above_hull_meV_per_atom": 32, "cohesive_energy_eV_per_atom": 3.98, "band_gap_eV": 0.0, "states_at_fermi_level_per_eV_per_atom": 0.39, "unenhanced_sommerfeld_coefficient_mJ_per_K2_per_mol_of_atoms": 0.93, "density_g_per_cm3": 11.43, "volume_Å3_per_atom": 21.71, "magnetic_order": "none", "formation_energy_with_spin_orbit_eV_per_atom": -0.486, "band_gap_with_spin_orbit_eV": 0.0, "states_at_fermi_level_with_spin_orbit_per_eV_per_atom": 0.38, "dimensions_of_bonding": 3, "is_polar": false, "nearest_neighbours_Å": {"Pt–In": 2.71, "Pt–Au": 2.78}, "neighbours": {"Pt": "7 In (3 at 2.71, 3 at 2.79 and 1 at 2.84 Å) and 1 Au at 2.78 Å", "Au": "2 Pt at 2.78 Å and 6 In at 2.90 Å", "In1": "4 Pt (3 at 2.71 and 1 at 2.84 Å) and 6 In (3 at 3.04 and 3 at 3.43 Å)", "In2": "3 Pt at 2.79 Å, 3 Au at 2.90 Å and 3 In at 3.43 Å"}, "lowest_mixture_of_other_formulas": [{"formula": "PtAuIn2", "space_group": "P-3m1", "share_of_atoms": 0.571, "formation_energy_eV_per_atom": -0.473, "structure_is_by_analogy": true}, {"formula": "PtIn2", "space_group": "Fm-3m", "share_of_atoms": 0.429, "formation_energy_eV_per_atom": -0.608, "structure_is_from": "the Materials Project"}], "energy_above_that_mixture_meV_per_atom": 32}, "notes_on_the_results": {"notes": ["The relaxed crystal is itself among the listed phases, one from Alexandria.", "No lower state came from starting with parallel or opposed spins."]}, "run_times": {"relaxation_and_ground_state": ["The learned potential PET-MAD, first guess at the structure, which DFT may not use (7 atoms): 21 s on 4 vCPUs (AMD EPYC).", "Our DFT code, r²SCAN single point, 9 runs: from 8 s (7 atoms, 64 k-points, spin-polarised) to 25 s (14 atoms, 128 k-points, spin-polarised, light settings) on 4 vCPUs (AMD EPYC), summing to 2.3 min.", "Our DFT code, r²SCAN single point, 2 runs (14 atoms, 128 k-points, spin-polarised, light settings): 13 to 14 s each on 16 vCPUs (AMD EPYC).", "Our DFT code, r²SCAN relaxation, 2 runs (7 atoms): 7 s (338 k-points, 4 steps) and 11 s (722 k-points, 5 steps) on 16 vCPUs (AMD EPYC).", "Our DFT code, r²SCAN single point with band energies (7 atoms, 392 k-points, bands at 156 k-points): 18 s on 4 vCPUs (AMD EPYC).", "Our DFT code, r²SCAN single point with density of states (7 atoms, 121 k-points, 968-point k-mesh for the density of states): 22 s on 4 vCPUs (AMD EPYC).", "Our DFT code, r²SCAN+SOC single point with density of states (7 atoms, 121 k-points, 968-point k-mesh for the density of states): 14 s on 16 vCPUs (AMD EPYC).", "Together these used 29 vCPU-minutes."]}}